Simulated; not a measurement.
{"formula": "La5Ga4", "space_group": "C2/m", "property": "optical response and colour of a metal", "method": {"name": "r²SCAN", "program": "dft", "known_error": "In our tests on 21 metals, its reflectance near 633 nm missed the measured one by 4 percentage points in the median, but by 19 to 28 in copper, TiN and AuAl₂, and in an earlier test by 38 in VN."}, "notes": ["The spectrum is that of independent particles, without local fields or spin–orbit coupling. The free electrons' damping isn't calculated, but taken as 0.1 eV. The transitions between bands are smeared by 0.1 eV, and their lifetimes, which would smooth peaks and dips, are left out.", "A reflectance is a flat surface's at normal incidence, and the colour is that of its mirror reflection in daylight. They and ε are means over polarisations. The film is free-standing and has that mean ε, and the sunlight is AM1.5G. The sphere is far smaller than the wavelength, and a value for a range is a mean over photon energy.", "r²SCAN misplaces the f levels of La, so the transitions from or to them are unreliable.", "The lowest plasmon is taken as the first energy at which ε₁ rises through zero with an ε₂ under 2, or under 5 if that zero is sharp. The strongest peak of energy loss can lie far higher. Over 8 eV ε₁ often grazes zero, so the plasmon can be many eV wide, and another zero could have counted. Its energy hasn't been tested against measurement."], "values": {"unscreened_plasma_energy_of_free_electrons_eV": 1.96, "least_unscreened_plasma_energy_over_polarisations_eV": 1.53, "polarisation_of_plasmon_and_onset": "in the direction in which the crystal conducts best", "lowest_plasmon_eV": 12.23, "interband_onset_eV": null, "reflectance_percent": {"450 nm": 57, "550 nm": 58, "633 nm": 58, "650 nm": 58}, "permittivity_at_633_nm": {"ε1": -3.4, "ε2": 23}, "interband_ε2": {"0.5 eV": 71, "0.75 eV": 53, "1 eV": 39, "1.25 eV": 29, "1.5 eV": 25, "2 eV": 22, "3 eV": 8.5, "5 eV": 9.2}, "plasmonic_quality_−ε1/ε2_at_633_nm": 0.15, "colour_CIELAB": {"L*": 81, "a*": -1, "b*": 1, "C*": 2}, "sunlight_absorbed_by_an_opaque_piece_percent": 41, "daylight_through_a_10_nm_film_percent": 23, "width_of_hyperbolic_range_eV": 0.0, "absorption_of_a_small_sphere_in_water_um2_per_um3": {"400 to 700 nm": 19, "700 to 1350 nm": 5.2}, "mean_interband_ε2_from_800_to_2500_nm": 41}, "structure": {"cell": {"a": 11.287, "b": 4.745, "c": 10.74, "beta": 116.43}, "sites": [["La", "2a", 0, 0, 0], ["La", "4i", 0.1117, 0, 0.4089], ["La", "4i", 0.242, 0, 0.8305], ["Ga", "4i", 0.3923, 0, 0.3802], ["Ga", "4i", 0.459, 0, 0.1765]], "relaxed_in": "r²SCAN", "starting_structure": "a calculated one from the Alexandria database"}, "ground_state": {"method": "r²SCAN", "program": "dft", "energy_above_hull_meV_per_atom": 28, "magnetic_order": "none"}, "notes_on_the_results": {"notes": ["The free electrons' plasma energy is 1.96 eV (2.2 along c, 2.1 perpendicular to the bc plane and 1.5 along b). The plasmon is given for light polarised in the direction in which the crystal conducts best. That polarisation's ε₁ first rises through zero at 0.20 eV, but with an ε₂ of 176 that is too damped to count as a plasmon. The lowest zero that is sharp, or has little loss, is the plasmon at 12.23 eV.", "Up to 8 eV, the mean ε₂ of the transitions between bands has a local peak of 9.7 at 4.8 eV. For light polarised in the direction in which the crystal conducts best, the ε₂ of the transitions between bands is already over 1 at 0.3 eV, the lowest energy that is looked at, so no onset is given. A clear window, in which it stays under 1 just above the plasmon, is looked for only where the plasmon lies under 5 eV.", "At 633 nm, depending on the polarisation, the reflectance runs from 56 to 62%, a contrast of 6 points.", "Between 0.5 and 5 eV, a small sphere of it in water absorbs with its most prominent peak at 3.33 eV, where its cross-section for each volume is 50 μm² per μm³ and ε is −2.0 + 5.6i for the polarisation that absorbs most. The sphere's plasmon needs ε₁ near −3.5 and a small ε₂.", "From 3.31 eV to 4.93 eV, ε₁ is negative for one polarisation and positive for another, and that is the widest of several such stretches. But to count as hyperbolic it has to be larger in size than ε₂ in both, and no such range is 0.05 eV wide. Within that stretch it comes nearest at 3.61 eV, where ε is −1.8 + 6.2i nearly perpendicular to the bc plane and 2.2 + 7.8i along b."]}, "run_times": {"this_property": ["r²SCAN single point with independent-particle optics (9 atoms, 240 k-points, 120-point k-mesh for the optics, 186 bands, k·p interpolation between the k-points): 2.5 min on 4 vCPUs (AMD EPYC)."]}}